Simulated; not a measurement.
{"formula": "Y5Sn2Sb2", "space_group": "Cmce", "property": "relaxed structure and formation energy", "method": {"name": "r²SCAN+rVV10", "program": "dft", "known_error": "On compounds with a large volume per atom in our tests, it missed measured formation enthalpies by 0.06 eV per atom and volumes by 1.7% on average. Its competing phases and elements may have used any of our builds. Put on one zero, their energies agreed within 0.13 meV per atom in nine of ten, but about one magnetic run in fifty ended in another state."}, "notes": ["A learned potential took the relaxation's first steps, and DFT finished it. No distortion of lower symmetry was looked for, except any that an order of spins or orbitals brings, so the crystal may be unstable against one.", "The values with spin–orbit coupling rest on a further run, with no atom moved and the spins started along c. All the others leave it out.", "The hull is built from a list of measured and predicted phases of these elements, in the same method. Most of those were relaxed by a learned potential and then loosely by DFT, which in a few left the potential's cell as it was.", "In our tests the cohesive energies of 22 transition metals missed by 0.4 eV per atom on average, and a compound carries its elements' errors in proportion.", "The states at the Fermi level are averaged over about 0.1 eV.", "A label such as Y1 counts that element's sites, in the structure's order.", "The formation energy is relative to hcp Y (ferromagnetic in r²SCAN+rVV10, unlike the real metal; the moments lower that metal by about 40 meV per Y atom), grey Sn and rhombohedral Sb.", "Our list of phases has no other structure of this formula, so none was compared."], "caution": "Some of these results are doubtful; see the notes after them.", "values": {"formation_energy_eV_per_atom": -1.116, "energy_above_hull_meV_per_atom": 11, "cohesive_energy_eV_per_atom": 4.92, "band_gap_eV": 0.0, "states_at_fermi_level_per_eV_per_atom": 0.58, "unenhanced_sommerfeld_coefficient_mJ_per_K2_per_mol_of_atoms": 1.37, "density_g_per_cm3": 6.07, "volume_Å3_per_atom": 28.15, "magnetic_order": "ferromagnetic", "kind_of_order_is_decided_in_this_method": true, "net_moment_μB_per_formula_unit": 1.08, "formation_energy_with_spin_orbit_eV_per_atom": -1.118, "band_gap_with_spin_orbit_eV": 0.0, "states_at_fermi_level_with_spin_orbit_per_eV_per_atom": 0.58, "dimensions_of_bonding": 3, "is_polar": false, "nearest_neighbours_Å": {"Y–Sn": 3.09, "Y–Sb": 3.11}, "neighbours": {"Y1": "2 Sb at 3.11 Å, 4 Sn (2 at 3.15 and 2 at 3.16 Å) and 8 Y (4 at 3.67 and 4 at 3.69 Å)", "Y2": "3 Sn (1 at 3.09, 1 at 3.21 and 1 at 3.22 Å), 3 Sb (1 at 3.13, 1 at 3.19 and 1 at 3.22 Å) and 4 Y (1 at 3.67, 1 at 3.69 and 2 at 3.79 Å)", "Sn": "8 Y at 3.09 to 3.22 Å and 1 Sn at 3.14 Å", "Sb": "7 Y at 3.11 to 3.22 Å"}, "lowest_mixture_of_other_formulas": [{"formula": "YSb", "space_group": "Fm-3m", "share_of_atoms": 0.444, "formation_energy_eV_per_atom": -1.405, "structure_is_from": "the Materials Project"}, {"formula": "Y5Sn3", "space_group": "P6_3/mcm", "share_of_atoms": 0.356, "formation_energy_eV_per_atom": -0.895, "structure_is_from": "the Materials Project"}, {"formula": "Y5Sn4", "space_group": "Pnma", "share_of_atoms": 0.2, "formation_energy_eV_per_atom": -0.921, "structure_is_from": "the Materials Project"}], "energy_above_that_mixture_meV_per_atom": 11}, "structure": {"cell": {"a": 15.334, "b": 8.117, "c": 8.142}, "sites": [["Y", "4a", 0, 0, 0], ["Y", "16g", 0.1353, 0.1658, 0.3362], ["Sn", "8f", 0, 0.1366, 0.6363], ["Sb", "8d", 0.2027, 0, 0]], "relaxed_in": "r²SCAN+rVV10", "before_relaxation": {"source": "a calculated one from the Alexandria database", "space_group": "Cmce", "cell": {"a": 15.451, "b": 8.138, "c": 8.17}, "sites": [["Y", "4a", 0, 0, 0], ["Y", "16g", 0.1353, 0.1662, 0.3364], ["Sn", "8f", 0, 0.1361, 0.6358], ["Sb", "8d", 0.2026, 0, 0]]}}, "notes_on_the_results": {"notes": ["The relaxed crystal is itself among the listed phases, one from Alexandria.", "DFT often gives a metal weak moments that the real one lacks, so this one's may not be real."]}, "run_times": {"relaxation_and_ground_state": ["The learned potential PET-MAD, first guess at the structure, which DFT may not use (18 atoms): 9 s on 4 vCPUs (AMD EPYC).", "r²SCAN+rVV10 single point (18 atoms, 16 k-points, spin-polarised): 22 s on 4 vCPUs (Intel Xeon 6975P-C).", "r²SCAN+rVV10 single point, 2 runs (18 atoms, 200 k-points): 19 s and 42 s (spin-polarised) on 16 vCPUs (AMD EPYC).", "r²SCAN+rVV10 relaxation, 2 runs (18 atoms, 90 k-points): 17 s (4 steps) and 55 s (spin-polarised, 5 steps) on 16 vCPUs.", "r²SCAN+rVV10 single point, 9 runs (18 atoms, 90 k-points, light settings): from 9 s to 1.7 min (spin-polarised) on 16 vCPUs (AMD EPYC), summing to 4.8 min.", "r²SCAN+rVV10 single point with band energies (18 atoms, 200 k-points, bands at 100 k-points, spin-polarised): 86 s on 16 vCPUs (Intel Xeon).", "r²SCAN+rVV10 single point with density of states (18 atoms, 36 k-points, 288-point k-mesh for the density of states, spin-polarised): 18 s on 16 vCPUs (AMD EPYC).", "r²SCAN+rVV10+SOC single point with density of states (18 atoms, 36 k-points, 288-point k-mesh for the density of states): 9.8 min on 16 vCPUs (Intel Xeon).", "Together these used 5.0 vCPU-hours."]}}